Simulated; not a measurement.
{"formula": "BaNi8P4", "space_group": "I4/m", "property": "optical response and colour of a metal", "method": {"name": "r²SCAN", "program": "dft", "known_error": "In our tests on 21 metals, its reflectance near 633 nm missed the measured one by 4 percentage points in the median, but by 19 to 28 in copper, TiN and AuAl₂, and in an earlier test by 38 in VN."}, "notes": ["The spectrum is that of independent particles, without local fields or spin–orbit coupling. The free electrons' damping isn't calculated, but taken as 0.1 eV. The transitions between bands are smeared by 0.1 eV, and their lifetimes, which would smooth peaks and dips, are left out.", "A reflectance is a flat surface's at normal incidence, and the colour is that of its mirror reflection in daylight. They and ε are means over polarisations. The film is free-standing and has that mean ε, and the sunlight is AM1.5G. The sphere is far smaller than the wavelength, and a value for a range is a mean over photon energy.", "The lowest plasmon is taken as the first energy at which ε₁ rises through zero with an ε₂ under 2, or under 5 if that zero is sharp. The strongest peak of energy loss can lie far higher. Over 8 eV ε₁ often grazes zero, so the plasmon can be many eV wide, and another zero could have counted. Its energy hasn't been tested against measurement."], "values": {"unscreened_plasma_energy_of_free_electrons_eV": 2.92, "least_unscreened_plasma_energy_over_polarisations_eV": 2.86, "polarisation_of_plasmon_and_onset": "none, as they are those of the mean ε", "lowest_plasmon_eV": 16.64, "interband_onset_eV": null, "reflectance_percent": {"450 nm": 47, "550 nm": 48, "633 nm": 55, "650 nm": 57}, "permittivity_at_633_nm": {"ε1": -4.4, "ε2": 13}, "interband_ε2": {"0.5 eV": 67, "0.75 eV": 44, "1 eV": 39, "1.25 eV": 33, "1.5 eV": 23, "2 eV": 13, "3 eV": 9.4, "5 eV": 5.1}, "plasmonic_quality_−ε1/ε2_at_633_nm": 0.33, "colour_CIELAB": {"L*": 76, "a*": 2, "b*": 2, "C*": 3}, "sunlight_absorbed_by_an_opaque_piece_percent": 42, "daylight_through_a_10_nm_film_percent": 33, "width_of_hyperbolic_range_eV": 0.0, "absorption_of_a_small_sphere_in_water_um2_per_um3": {"400 to 700 nm": 22, "700 to 1350 nm": 5.4}, "mean_interband_ε2_from_800_to_2500_nm": 39}, "structure": {"cell": {"a": 9.838, "c": 3.619}, "sites": [["Ba", "2a", 0, 0, 0], ["Ni", "8h", 0.0126, 0.3672, 0], ["Ni", "8h", 0.2357, 0.6562, 0], ["P", "8h", 0.2277, 0.4212, 0]], "relaxed_in": "r²SCAN", "starting_structure": "a calculated one from the Open Quantum Materials Database"}, "ground_state": {"method": "r²SCAN", "program": "dft", "energy_above_hull_meV_per_atom": 5, "magnetic_order": "none"}, "notes_on_the_results": {"notes": ["The free electrons' plasma energy is 2.92 eV (2.9 across c and 3.0 along c). The mean ε₁ first rises through zero at 3.74 eV, but with an ε₂ of 6.3 that is too damped to count as a plasmon. The lowest zero that is sharp, or has little loss, is the plasmon at 16.64 eV.", "The mean ε₂ of the transitions between bands is already over 1 at 0.3 eV, the lowest energy that is looked at, so no onset is given. A clear window, in which it stays under 1 just above the plasmon, is looked for only where the plasmon lies under 5 eV.", "Between 0.5 and 5 eV, a small sphere of it in water absorbs with its most prominent peak at 4.40 eV, where its cross-section for each volume is 56 μm² per μm³ and ε is 0.55 + 5.1i. The sphere's plasmon needs ε₁ near −3.5 and a small ε₂.", "From 0.74 eV to 0.90 eV, ε₁ is negative for one polarisation and positive for another, and that is the widest of several such stretches. But to count as hyperbolic it has to be larger in size than ε₂ in both, and no such range is 0.05 eV wide. Within that stretch it comes nearest at 0.80 eV, where ε is −5.5 + 45i across c and 1.8 + 43i along c."]}, "run_times": {"this_property": ["r²SCAN single point with independent-particle optics (13 atoms, 375 k-points, 188 bands, k·p interpolation between the k-points): 2.1 min on 4 vCPUs (AMD EPYC)."]}}